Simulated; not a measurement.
{"material": "NaLi5Sn4", "space_group": "R3m (160)", "method": "Plane-wave PAW DFT in our DFT code, on a perfect, fully ordered crystal, which may really be disordered, or stable only at another pressure or temperature. The main method, r²SCAN, relaxed it at 0 K within its space group, and searched its primitive cell for a lower electronic or magnetic state. Its Fermi surface is in r²SCAN, PBEsol, LAK (the meta-GGA of Lebeda, Aschebrock and Kümmel), HSE06 and r²SCAN with spin–orbit coupling, all from that structure and any moments, with no further search. Spin–orbit coupling is left out unless it's named. The interpolated bands were cut into sheets at a row of energies, for a thermal mean at 295 K, and Chambers's formula was summed over the electrons' semiclassical orbits on them, without magnetic breakdown. Except in any section on phonons, the scattering isn't calculated. Every state is assumed to have either the same mean free path λ or the same relaxation time, whose size then cancels from the weak-field Hall coefficient.", "definitions": "The Hall tensor R is that of E = (R B) × J, and is negative for electrons. Its mean is a third of its trace. The Hall density is 1/|eR|, from that mean, and counts the carriers only for a single round pocket. ρλ is the resistivity times an equal path, and its mean is that of the mean conductivity. The Hall mobility is the size of the mean R over the mean resistivity, so in an anisotropic metal it mixes directions. It's left out where the anisotropy is extreme, or puts it above the mobility for every choice of axes. The ballistic conductance is per area of the named plane. x lies along a, y in the plane of a and b, and z at right angles to both.", "tests": "Our tests, as shares of a Hall tensor's largest component (or of 0.5e-10 m³/C, if that is more), for assumed scattering: in the main method, finer meshes and sheets moved about 4,000 metals' tensors at 0 K by a median 0.3%, about one in 100 by over 10%, and the worst by 56%. Our own sum over the triangles stands in for the orbits where the usual sheets failed, where ρλ differs over tenfold between directions, or where the tensors at 0 and 295 K lie very far apart. In PBEsol, VASP with BoltzTraP2 repeated 131 cells of up to 8 atoms within a median 2.5% for equal paths and 5% for equal times, though a tenth were over about 20% off, and the worst 73%. The finer settings moved the mean transverse magnetoresistance at 100 T nm by a median 0.3% of itself and up to 20%, where it's over 0.001%. HSE06's k-mesh is twice as coarse as the others', and neither it nor the phonons' meshes were tested.", "lab_check": "Our Hall coefficients missed their lab check, which was fixed beforehand for equal paths. In 15 nonmagnetic compounds at room temperature, two of them silicides and none an aluminide, the main method's differed from the measured ones by a median 59%, with one sign wrong, and 5 of 14 elements' signs were wrong too. For equal times the compounds' differed by 57%, with no sign wrong. With the phonons' own scattering they differed by 39%, with no sign wrong, in the 14 that gave a value. Most of the measurements are of films or were read off figures, and three doubtful ones were left out. Other studies of three of our worst misses, which we looked for only afterwards, differ from those used by up to tenfold and lie nearer to ours, so these figures may overstate our errors up to twofold.", "with_the_phonons'_scattering": "Its phonons weren't calculated, so its stability is unchecked too.", "Hall_coefficient_at_295_K_for_assumed_scattering_1e-10_m3_C": {"r²SCAN": {"equal_mean_free_paths": {"field along a": -12.6, "field along c": -5.0, "mean": -10.1}, "equal_relaxation_times": {"field along a": -12.5, "field along c": -8.47, "mean": -11.1}}, "PBEsol": {"equal_mean_free_paths": {"field along a": -9.33, "field along c": -3.5, "mean": -7.39}, "equal_relaxation_times": {"field along a": -9.59, "field along c": -8.01, "mean": -9.06}}, "LAK": {"equal_mean_free_paths": {"field along a": -12.6, "field along c": -5.2, "mean": -10.1}, "equal_relaxation_times": {"field along a": -11.6, "field along c": -7.93, "mean": -10.4}}, "HSE06": {"equal_mean_free_paths": {"field along a": -13.3, "field along c": -4.43, "mean": -10.3}, "equal_relaxation_times": {"field along a": -13.0, "field along c": -8.34, "mean": -11.5}}, "r²SCAN with spin–orbit coupling": {"equal_mean_free_paths": {"field along a": -12.5, "field along c": -4.33, "mean": -9.8}, "equal_relaxation_times": {"field along a": -12.8, "field along c": -8.39, "mean": -11.3}}}, "its_mean_for_equal_paths": {"sign": "All 5 methods with a value have it negative, though they share that assumption.", "range_across_methods_1e-10_m3_C": 2.91, "as_percent_of_their_mean_size": 31.0}, "from_that_mean": {"r²SCAN": {"sign": "as of electrons", "Hall_density_1e22_per_cm3": 0.62, "Hall_density_per_atom": 0.138, "Hall_mobility_for_each_nm_of_path_cm2_V_s": 2.78}, "PBEsol": {"sign": "as of electrons", "Hall_density_1e22_per_cm3": 0.845, "Hall_density_per_atom": 0.188, "Hall_mobility_for_each_nm_of_path_cm2_V_s": 2.08}, "LAK": {"sign": "as of electrons", "Hall_density_1e22_per_cm3": 0.617, "Hall_density_per_atom": 0.138, "Hall_mobility_for_each_nm_of_path_cm2_V_s": 2.86}, "HSE06": {"sign": "as of electrons", "Hall_density_1e22_per_cm3": 0.603, "Hall_density_per_atom": 0.134, "Hall_mobility_for_each_nm_of_path_cm2_V_s": 2.85}, "r²SCAN with spin–orbit coupling": {"sign": "as of electrons", "Hall_density_1e22_per_cm3": 0.637, "Hall_density_per_atom": 0.142, "Hall_mobility_for_each_nm_of_path_cm2_V_s": 2.69}}, "by_band_in_r²SCAN_for_equal_paths": {"about": "The bands near the Fermi level, upwards in energy, but for those with next to no part. Two that a screw axis sticks together on a face of the zone count as one.", "bands": [{"percent_of_the_conductivity": 0.1, "part_of_the_mean_Hall_coefficient_1e-10_m3_C": 0.07}, {"percent_of_the_conductivity": 40.2, "part_of_the_mean_Hall_coefficient_1e-10_m3_C": 3.91}, {"percent_of_the_conductivity": 59.7, "part_of_the_mean_Hall_coefficient_1e-10_m3_C": -14.1}]}, "magnetoresistance": {"about": "The rise of the resistivity in a field, in % and to no finer than 0.001, for equal paths. It depends only on the field times the path. A mean is over fields and currents along x, y and z. These values have no lab check.", "transverse_mean": {"r²SCAN": {"100 T nm": 2.4, "1000 T nm": 56.0}, "PBEsol": {"100 T nm": 2.6, "1000 T nm": 59.0}, "LAK": {"100 T nm": 2.5, "1000 T nm": 58.0}, "HSE06": {"100 T nm": 2.3, "1000 T nm": 54.0}, "r²SCAN with spin–orbit coupling": {"100 T nm": 2.4, "1000 T nm": 57.0}}, "longitudinal_mean": {"r²SCAN": {"100 T nm": 1.3, "1000 T nm": 23.0}, "PBEsol": {"100 T nm": 1.4, "1000 T nm": 23.0}, "LAK": {"100 T nm": 1.3, "1000 T nm": 24.0}, "HSE06": {"100 T nm": 1.2, "1000 T nm": 22.0}, "r²SCAN with spin–orbit coupling": {"100 T nm": 1.2, "1000 T nm": 22.0}}, "in_r²SCAN_at_100_T_nm": {"field along x": {"current along x": 1.2, "current along y": 2.3, "current along z": 2.9}, "field along y": {"current along x": 2.3, "current along y": 1.2, "current along z": 2.9}, "field along z": {"current along x": 2.0, "current along y": 2.0, "current along z": 1.4}}}, "Fermi_surface": {"r²SCAN": {"rho_lambda_1e-16_ohm_m2": {"along a": 35.5, "along c": 37.7, "mean": 36.2}, "mean_speed_1e5_m_s": 5.56, "ballistic_conductance_1e15_S_m2": {"(0001)": 0.183, "(10-10)": 0.205, "(11-20)": 0.208, "(10-11)": 0.203}}, "PBEsol": {"rho_lambda_1e-16_ohm_m2": {"along a": 35.6, "along c": 35.1, "mean": 35.5}, "mean_speed_1e5_m_s": 5.46, "ballistic_conductance_1e15_S_m2": {"(0001)": 0.194, "(10-10)": 0.206, "(11-20)": 0.21, "(10-11)": 0.205}}, "LAK": {"rho_lambda_1e-16_ohm_m2": {"along a": 34.4, "along c": 37.5, "mean": 35.4}, "mean_speed_1e5_m_s": 5.71, "ballistic_conductance_1e15_S_m2": {"(0001)": 0.184, "(10-10)": 0.212, "(11-20)": 0.214, "(10-11)": 0.209}}, "HSE06": {"rho_lambda_1e-16_ohm_m2": {"along a": 35.5, "along c": 37.9, "mean": 36.3}, "mean_speed_1e5_m_s": 6.14, "ballistic_conductance_1e15_S_m2": {"(0001)": 0.182, "(10-10)": 0.205, "(11-20)": 0.208, "(10-11)": 0.203}}, "r²SCAN with spin–orbit coupling": {"rho_lambda_1e-16_ohm_m2": {"along a": 35.7, "along c": 37.8, "mean": 36.4}, "mean_speed_1e5_m_s": 5.48, "ballistic_conductance_1e15_S_m2": {"(0001)": 0.182, "(10-10)": 0.204, "(11-20)": 0.207, "(10-11)": 0.202}}}, "at_0_K": {"Hall_coefficient_1e-10_m3_C": {"r²SCAN": {"equal_mean_free_paths": {"field along a": -13.4, "field along c": -4.86, "mean": -10.6}, "equal_relaxation_times": {"field along a": -12.6, "field along c": -8.57, "mean": -11.3}}}, "largest_change_of_a_component_with_finer_meshes_and_sheets_in_r²SCAN": {"equal_mean_free_paths": {"1e-10_m3_C": 0.038, "percent_of_the_largest_component": 0.3}, "equal_relaxation_times": {"1e-10_m3_C": 0.049, "percent_of_the_largest_component": 0.4}}}, "copper_calculated_likewise": {"Hall_coefficient_at_295_K_1e-10_m3_C": {"with_the_phonons'_scattering": {"r²SCAN": -0.399, "PBEsol": -0.389, "RPBE": -0.477}, "equal_mean_free_paths": {"r²SCAN": -0.357, "PBEsol": -0.358, "LAK": -0.35, "HSE06": -0.375}, "equal_relaxation_times": {"r²SCAN": -0.452, "PBEsol": -0.453, "LAK": -0.444, "HSE06": -0.472}}, "transverse_magnetoresistance_at_100_T_nm_percent": {"r²SCAN": 0.027, "PBEsol": 0.027, "LAK": 0.027, "HSE06": 0.028}}, "structure_in_r²SCAN": {"conventional_cell": {"lengths_A": [4.9547, 4.9547, 31.4357], "angles_deg": [90.0, 90.0, 120.0]}, "primitive_vectors_A": [[2.4773, 1.4303, 10.4786], [-2.4773, 1.4303, 10.4786], [0.0, -2.8606, 10.4786]], "fractional_sites": [["Na", 0.9999, 0.9999, 0.9999], ["Li", 0.1024, 0.1024, 0.1024], ["Li", 0.3814, 0.3814, 0.3814], ["Li", 0.4685, 0.4685, 0.4685], ["Li", 0.5753, 0.5753, 0.5753], ["Li", 0.6583, 0.6583, 0.6583], ["Sn", 0.2018, 0.2018, 0.2018], ["Sn", 0.2909, 0.2909, 0.2909], ["Sn", 0.7462, 0.7462, 0.7462], ["Sn", 0.8379, 0.8379, 0.8379]]}, "run_times": ["r²SCAN relaxation of the crystal, with a search for lower electronic states, in our DFT code (10 atoms): 609 s on 32 vCPUs (Intel Xeon).", "r²SCAN Fermi sheets at 295 K, with their orbits in a magnetic field, in our DFT code (10 atoms): 168 s on 16 vCPUs (Intel Xeon).", "r²SCAN Fermi sheets at 0 K, with their orbits in a magnetic field, in our DFT code, 2 runs (10 atoms): 28 to 187 s each on 16 vCPUs (AMD EPYC, Intel Xeon).", "PBEsol Fermi sheets at 295 K, with their orbits in a magnetic field, in our DFT code (10 atoms): 151 s on 16 vCPUs (Intel Xeon).", "LAK Fermi sheets at 295 K, with their orbits in a magnetic field, in our DFT code (10 atoms): 234 s on 16 vCPUs (Intel Xeon).", "HSE06 Fermi sheets at 295 K, with their orbits in a magnetic field, in our DFT code (10 atoms): 200 s on 16 vCPUs (AMD EPYC).", "r²SCAN with spin–orbit coupling Fermi sheets at 295 K, with their orbits in a magnetic field, in our DFT code (10 atoms): 364 s on 16 vCPUs (Intel Xeon)."]}